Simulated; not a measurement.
{"formula": "Mn2Cl3F", "space_group": "C2/m", "property": "refractive index and optical absorption", "method": {"name": "r²SCAN+U+rVV10 by independent particles, moved to HSE06's gap, without excitons, local fields, phonons or spin–orbit coupling", "program": "dft", "known_error": "We have no test on magnets, and in our tests on 54 other crystals with direct gaps over 1.2 eV, it missed the refractive index measured below the gap by 3% on average."}, "notes": ["In a magnet one shift for all transitions is crude, and those within an ion's own shell, which colour many such crystals, are missing. Local fields would lower the index and the absorption most for light polarised perpendicular to its layers. In our tests on four layered semiconductors, that index less the one within the layers was 0.2 to 0.6 too high, so a large birefringence may be half the real one, and a small one many times too small or of the wrong sign.", "The onsets share the error of HSE06's gap. We have no test on such salts of divalent manganese, and in our tests on ten ionic halides without moments, to which it gave 4 to 6 eV, HSE06 was 1.1 to 2.6 eV narrower than the measured band gap.", "Coordinates of k are in the reciprocal axes of the conventional cell.", "The remaining notes are on the crystal's structure and ground state.", "In our tests on five chlorides and bromides, the gap in r²SCAN with a U was up to 1.5 eV too narrow. We have tested no fluoride, whose gap may be several eV too narrow.", "r²SCAN+U+rVV10 can choose the wrong magnetic order, or give one to a crystal that really has none."], "structure": {"cell": {"a": 15.859, "b": 3.598, "c": 12.019, "beta": 128.15}, "sites": [["Mn", "4i", 0.2259, 0, 0.1062], ["Mn", "4i", 0.2706, 0, 0.6448], ["Cl", "4i", 0.1079, 0, 0.1815], ["Cl", "4i", 0.3578, 0, 0.5233], ["Cl", "4i", 0.3734, 0, 0.087], ["F", "4i", 0.214, 0, 0.7651]], "relaxed_in": "r²SCAN+U+rVV10 (U = 1.7 eV on Mn)", "starting_structure": "a calculated one from the Alexandria database"}, "values": {"refractive_index_at_long_wavelengths": 1.71, "electronic_permittivity": 2.91, "refractive_index_at_589_nm": 1.73, "refractive_index_at_589_nm_by_polarisation": {"nearly perpendicular to the bc plane": 1.71, "at 4° from c": 1.74, "along b": 1.74}, "birefringence_at_long_wavelengths": 0.03, "birefringence_at_589_nm": 0.033, "abbe_number": 43, "onset_of_direct_absorption_at_1_per_μm_eV": 5.45, "onset_above_band_gap_eV": 0.51, "onset_of_direct_absorption_at_10_per_μm_eV": 6.48, "direct_absorption_at_589_nm_per_μm": 0, "efficiency_of_an_ideal_solar_cell_0.5_μm_thick_by_direct_absorption_percent": 0.0}, "ground_state": {"method": "r²SCAN+U+rVV10", "program": "dft", "energy_above_hull_meV_per_atom": 40, "magnetic_order": "antiferromagnetic"}, "notes_on_the_results": {"notes": ["Every transition is moved up by 0.80 eV, which makes the least direct gap 4.95 eV, as in HSE06. That is also its band gap, to within 0.02 eV.", "The transition across r²SCAN+U+rVV10's least direct gap, at the zone-boundary point k = (1, 0, 0), is forbidden or nearly so: its Kane energy 2|p|²/m is under 0.01 eV. The first transition at that point whose mean Kane energy is 1 eV or more lies 2.21 eV higher.", "Direct absorption that is under 1 per μm, but can still matter in a thick piece, begins at the least direct gap of 4.95 eV.", "Some polarisation reaches 1 per μm at 5.41 eV, and at 5.51 eV all of them do, a spread of 0.10 eV. The first polarisation lies along b and the last at 20° from a, 90° apart. In between, the strongest absorption falls back to 1.6 per μm, at 5.50 eV.", "Up to 12 eV, the mean ε₂, smoothed by 0.1 eV, has peaks of 3.8 at 8.3 eV and 3.6 at 11.3 eV."]}, "run_times": {"this_property": ["HSE06 single point with band energies (12 atoms, 24 k-points, bands at 2 k-points, spin-polarised): 21 s on 16 vCPUs (AMD EPYC).", "r²SCAN+U+rVV10 single point with independent-particle optics (12 atoms, 144 k-points, 129 bands, k·p interpolation between the k-points, spin-polarised): 2.4 min on 16 vCPUs (Intel Xeon).", "r²SCAN+U+rVV10 single point with independent-particle optics (12 atoms, 144 k-points, 1 k-point for the optics, 47 empty bands, spin-polarised): 91 s on 16 vCPUs (Intel Xeon).", "Together these used 69 vCPU-minutes."]}}